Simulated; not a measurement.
{"formula": "V5Cr", "space_group": "Cmmm", "property": "plasma frequency and Fermi velocity", "method": {"name": "r²SCAN", "program": "The DFT code and BoltzTraP2 26.3.1", "known_error": "In our tests on 28 metals, its plasma frequencies missed the measured ones by 13% in the median and were mostly too high, most of all in the magnets Fe and FeSn, at 1.7 and 2.6 times the measured."}, "notes": ["BoltzTraP2 interpolated the bands from 7912 irreducible k-points. The sums over the Fermi surface are at 300 K, without spin–orbit coupling. The plasma frequency is Drude's, unscreened. All electrons are taken to have one mean free path λ, which isn't calculated. Correlations that make electrons heavier are left out.", "These are the figures of the magnetic order that is given, and can change much with that order.", "The remaining notes are on the crystal's structure and ground state.", "r²SCAN puts the magnetic metals Cr, Fe and Co too low in energy beside many of their compounds, so one that has been made can seem unstable, most of all where that element is among its competing phases.", "r²SCAN can give a metal moments that are too large, or that the real one lacks, and can choose the wrong order."], "structure": {"cell": {"a": 4.146, "b": 12.751, "c": 2.958}, "sites": [["V", "2a", 0, 0, 0], ["V", "4i", 0, 0.3379, 0], ["V", "4j", 0, 0.1696, 0.5], ["Cr", "2c", 0.5, 0, 0.5]], "relaxed_in": "r²SCAN", "starting_structure": "a calculated one from the Alexandria database"}, "values": {"plasma_frequency_eV": 6.2, "rms_fermi_velocity_1e5_m_per_s": 3.9, "resistivity_times_mean_free_path_1e-16_ohm_m2": 5.49, "lowest_plasma_frequency_eV": 5.75, "highest_plasma_frequency_eV": 6.96, "resistivity_times_mean_free_path_along_best_axis_1e-16_ohm_m2": 4.16, "resistivity_times_mean_free_path_along_worst_axis_1e-16_ohm_m2": 6.54, "spin_polarisation_of_current_percent": 21}, "ground_state": {"method": "r²SCAN", "program": "dft", "energy_above_hull_meV_per_atom": 16, "magnetic_order": "ferrimagnetic"}, "notes_on_the_results": {"notes": ["The plasma frequency is 6.96 eV along c, 5.81 along b and 5.75 along a, with a root mean square of 6.20.", "The resistivity times λ is 4.16 × 10⁻¹⁶ Ω m² along c, 6.54 along b and 6.54 along a, with a harmonic mean of 5.49.", "The mean plasma frequency is 4.82 eV for the majority spin and 3.90 eV for the minority spin, which add in squares. In these sums the two spins have 0.65 and 0.61 states per eV and atom, with root-mean-square velocities of 4.21 and 3.53 × 10⁵ m/s. With one relaxation time, the current's spin polarisation is 21%, in favour of the majority spin."]}, "run_times": {"this_property": ["r²SCAN single point with band energies, 19 runs (6 atoms, 1,056 k-points, spin-polarised): from 12 s (bands at 320 k-points) to 26 s (bands at 565 k-points) on 16 vCPUs (AMD EPYC), summing to 6.1 min.", "BoltzTraP2, band interpolation and Boltzmann transport, 4 runs (6 atoms, 16 bands): from 14 s (161 irreducible k-points) to 38 s (2,958 irreducible k-points) on 4 vCPUs (AMD EPYC), summing to 81 s.", "BoltzTraP2, band interpolation and Boltzmann transport (6 atoms, 16 bands, 7,912 irreducible k-points): 4.0 min on 32 vCPUs (AMD EPYC).", "Together these used 3.9 vCPU-hours."]}}